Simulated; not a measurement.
{"material": "amorphous B₅₅H₂₃N₁₆C₆ at 2.103 g/cm³", "family": "covalent amorphous films", "design": {"base": "B", "second": "N", "second_percent": 16, "third": "H", "third_percent": 23, "fourth": "C", "fourth_percent": 6, "packing": 82}, "nominal_atomic_percent": {"B": 55.0, "C": 6.0, "H": 23.0, "N": 16.0}, "method": "One cell of this glass, which learned potentials quenched from the melt and DFT then relaxed. One cell's values scatter about the glass's. Springs hindered gas molecules from forming while it was hot, and where there is Si they also hinder any O from bonding to C or H. The density is an input. So fast a quench leaves far more dangling bonds than a real film has, and the composition may really crystallise or unmix. VASP then calculated the cells in r²SCAN+rVV10 at one k-point, without spin. A cell counts as relaxed if no force is over 0.15 eV/Å. A learned potential proposes how the ions follow a strain or a field, and directions in which it slides are pinned. That can leave one cell's modulus a fifth too high. The moduli are Voigt's averages, an upper bound. Neighbours are counted within 0.4 Å of the sum of their covalent radii but not across four-membered rings, and their means are over the atoms other than hydrogen. The mean bond length averages each kind of bond's median, and leaves out bonds to hydrogen. The formation energy is from the elements' crystals and molecules, whose runs had their own cutoff and k-meshes, with no correction. The electrons' responses are plain r²SCAN's. The spectrum is of independent electrons on a finer mesh, with the empty bands raised by HSE06's shift. The index is at 633 nm, from ε∞ in a finite field, with that spectrum's dispersion. A defect's absorption can pull a cell's index below √ε∞.", "check_against_measurements": {"summary": "Against measurements on deposited films, at their measured densities, this method's mean error, and its root-mean-square error in a change, were: Young's modulus 15% high and 31% (9 cases, and 4 with no value); index 31% high and 76% (10 cases, and 7 with no value); dielectric constant κ 4% low and 23% (13 cases, and 1 with no value). Over amorphous materials of all sorts, they were 1% high and 2% for 50 bond lengths, and 1% high and 13% for 53 coordination numbers. The index did no better than predicting no change. No formation energy or thermal conductivity was compared.", "properties": {"Young's modulus": {"bar": "missed, with an error in a change of 31%, against a bar of 22% and 143% for predicting no change", "least_change_taken_as_resolved": "37%"}, "dielectric constant κ": {"bar": "missed, with an error in a change of 23%, against a bar of 15% and 40% for predicting no change", "least_change_taken_as_resolved": "27%"}, "mean bond length": {"bar": "missed, with an error in a change of 2.7% among films, against a bar of 2% and 22% for predicting no change", "least_change_taken_as_resolved": "4%"}, "mean coordination number": {"bar": "missed, with an error in a change of 13% (15% among films), against a bar of 10% and 69% for predicting no change", "least_change_taken_as_resolved": "17%"}}, "failed": {"refractive index": "an error in a change of 76%, against a bar of 3.5% and 18% for predicting no change"}}, "atoms_in_the_cell": {"B": 64, "C": 7, "H": 27, "N": 19}, "density_g_per_cm3": 2.103, "youngs_modulus_gpa": 234.508, "mean_coordination": 4.744, "mean_bond_length_angstrom": 1.675, "formation_energy_ev_per_atom": -0.28, "pressure_gpa": 0.673, "bulk_modulus_gpa": 137.418, "shear_modulus_gpa": 96.459, "failures": [], "structure_from_the_learned_potential": {"cubic_cell_side_angstrom": 9.451, "positions_angstrom": {"B": [[3.746, 1.702, 1.307], [5.346, 1.28, 1.667], [3.169, 0.473, 7.917], [2.547, 2.9, 6.151], [1.105, 7.529, 8.746], [1.722, 3.029, 4.693], [7.161, 3.992, 7.665], [1.184, 5.927, 5.489], [2.639, 5.816, 7.764], [1.89, 1.548, 8.634], [3.616, 8.21, 8.063], [2.332, 8.092, 3.58], [4.946, 6.317, 6.741], [1.752, 6.408, 3.381], [4.447, 8.312, 5.54], [3.066, 7.982, 1.06], [4.015, 0.506, 2.586], [6.2, 8.442, 7.609], [1.391, 1.022, 2.742], [4.429, 2.88, 4.402], [2.847, 3.195, 8.739], [9.261, 3.341, 2.576], [0.659, 4.559, 0.344], [6.209, 2.697, 2.041], [0.732, 2.109, 1.558], [5.161, 2.732, 7.113], [3.831, 0.417, 5.231], [5.591, 1.719, 3.502], [4.531, 2.89, 8.652], [2.602, 3.543, 3.274], [4.725, 1.232, 7.954], [1.368, 3.714, 1.835], [2.033, 1.29, 6.836], [7.372, 7.461, 2.314], [5.257, 4.167, 1.907], [1.739, 4.546, 8.439], [0.932, 4.183, 3.596], [1.59, 2.95, 7.597], [1.72, 7.482, 6.233], [4.984, 2.845, 0.833], [3.784, 1.46, 6.477], [2.628, 6.978, 4.919], [6.589, 7.223, 5.111], [5.54, 7.762, 0.515], [4.162, 4.278, 3.26], [2.552, 1.885, 3.703], [9.292, 1.622, 3.029], [9.313, 6.966, 4.162], [4.979, 7.903, 3.039], [8.015, 7.652, 9.346], [3.976, 3.942, 7.309], [2.505, 8.679, 5.186], [2.403, 4.461, 0.575], [5.727, 3.556, 3.479], [2.37, 2.265, 2.086], [0.195, 3.768, 8.308], [0.034, 2.854, 4.282], [0.007, 2.068, 8.387], [3.562, 3.566, 1.66], [7.074, 1.451, 7.485], [8.691, 7.543, 6.878], [0.455, 7.703, 1.679], [3.516, 1.585, 9.174], [1.053, 1.411, 4.39]], "C": [[6.641, 1.088, 4.488], [0.606, 1.394, 0.164], [3.986, 1.265, 3.971], [8.584, 1.221, 7.388], [1.361, 0.448, 5.637], [3.52, 8.373, 2.539], [4.121, 3.024, 5.956]], "H": [[5.991, 5.12, 5.376], [0.299, 0.363, 0.289], [8.387, 0.903, 2.815], [2.365, 5.947, 2.5], [7.319, 2.596, 1.704], [6.148, 0.791, 5.406], [2.978, 5.49, 0.777], [5.659, 5.163, 1.414], [1.36, 5.057, 6.261], [8.877, 0.201, 7.577], [8.839, 1.485, 6.365], [7.094, 0.221, 4.039], [5.95, 0.494, 1.023], [3.655, 6.415, 5.049], [8.826, 4.175, 6.396], [6.591, 4.082, 4.104], [9.442, 5.464, 0.702], [8.655, 5.438, 7.466], [7.423, 1.789, 4.724], [7.915, 8.333, 3.998], [4.082, 5.382, 3.658], [6.577, 4.703, 8.418], [1.593, 0.033, 2.204], [8.342, 4.014, 2.299], [8.621, 3.17, 5.035], [7.53, 8.986, 6.018], [0.466, 9.378, 5.922]], "N": [[5.375, 7.923, 4.47], [6.625, 2.807, 7.117], [6.037, 0.51, 7.788], [7.308, 8.066, 6.416], [9.104, 7.535, 8.299], [4.108, 7.882, 0.063], [0.843, 7.674, 3.12], [2.194, 7.276, 7.706], [0.667, 5.582, 4.097], [5.976, 7.605, 1.97], [8.454, 7.592, 1.322], [7.798, 7.309, 3.88], [8.58, 4.43, 7.357], [3.944, 5.429, 7.314], [6.616, 7.775, 8.964], [1.539, 7.764, 0.664], [6.054, 5.999, 5.876], [0.201, 7.192, 5.814], [4.761, 7.821, 6.999]]}}, "structure_relaxed_by_dft": {"cubic_cell_side_angstrom": 9.451, "positions_angstrom": {"B": [[3.784, 1.72, 1.295], [5.378, 1.332, 1.693], [3.183, 0.443, 7.913], [2.531, 2.924, 6.109], [1.096, 7.517, 8.756], [1.694, 3.045, 4.686], [7.152, 3.989, 7.589], [1.136, 5.91, 5.501], [2.672, 5.792, 7.777], [1.891, 1.495, 8.641], [3.604, 8.182, 8.065], [2.332, 8.087, 3.599], [4.987, 6.305, 6.768], [1.744, 6.432, 3.336], [4.37, 8.214, 5.564], [3.051, 7.985, 1.071], [3.945, 0.55, 2.589], [6.216, 8.435, 7.624], [1.386, 1.025, 2.749], [4.438, 2.914, 4.39], [2.856, 3.144, 8.756], [9.281, 3.361, 2.537], [0.669, 4.513, 0.305], [6.238, 2.731, 2.088], [0.754, 2.098, 1.554], [5.157, 2.686, 7.084], [3.827, 0.441, 5.21], [5.646, 1.803, 3.526], [4.58, 2.836, 8.674], [2.607, 3.54, 3.262], [4.742, 1.182, 7.997], [1.439, 3.694, 1.845], [2.035, 1.265, 6.84], [7.36, 7.45, 2.328], [5.277, 4.203, 1.905], [1.811, 4.483, 8.375], [0.952, 4.202, 3.576], [1.58, 2.87, 7.583], [1.72, 7.437, 6.244], [5.049, 2.864, 0.845], [3.842, 1.377, 6.517], [2.614, 6.947, 4.903], [6.588, 7.257, 5.131], [5.52, 7.742, 0.524], [4.159, 4.327, 3.244], [2.538, 1.892, 3.711], [9.284, 1.628, 3.006], [9.304, 6.986, 4.156], [4.97, 7.922, 3.048], [7.998, 7.628, 9.356], [3.999, 3.947, 7.37], [2.484, 8.652, 5.201], [2.416, 4.413, 0.541], [5.74, 3.628, 3.496], [2.402, 2.236, 2.095], [0.226, 3.772, 8.238], [0.015, 2.886, 4.256], [9.427, 2.069, 8.418], [3.588, 3.577, 1.623], [7.075, 1.456, 7.466], [8.689, 7.552, 6.889], [0.436, 7.712, 1.683], [3.503, 1.533, 9.185], [1.034, 1.409, 4.395]], "C": [[6.661, 1.091, 4.5], [0.582, 1.384, 0.174], [4.006, 1.286, 3.969], [8.585, 1.247, 7.387], [1.349, 0.432, 5.65], [3.502, 8.414, 2.544], [4.103, 3.01, 5.959]], "H": [[6.018, 5.139, 5.349], [0.24, 0.359, 0.299], [8.361, 0.924, 2.786], [2.29, 5.982, 2.4], [7.358, 2.602, 1.801], [6.158, 0.786, 5.413], [2.965, 5.464, 0.745], [5.715, 5.203, 1.443], [1.216, 5.03, 6.27], [8.877, 0.221, 7.583], [8.858, 1.538, 6.37], [7.076, 0.213, 4.024], [5.973, 0.489, 1.107], [3.654, 6.415, 5.106], [8.812, 4.185, 6.33], [6.581, 4.208, 4.111], [0.046, 5.448, 0.678], [8.641, 5.417, 7.425], [7.473, 1.757, 4.761], [7.92, 8.354, 4.006], [4.068, 5.441, 3.642], [6.562, 4.727, 8.313], [1.572, 0.026, 2.236], [8.384, 4.055, 2.222], [8.574, 3.223, 4.973], [7.531, 9.005, 6.055], [0.455, 9.38, 5.991]], "N": [[5.346, 7.968, 4.5], [6.614, 2.799, 7.051], [6.066, 0.495, 7.808], [7.307, 8.074, 6.43], [9.095, 7.526, 8.309], [4.094, 7.855, 0.076], [0.815, 7.692, 3.117], [2.192, 7.245, 7.717], [0.679, 5.602, 4.093], [5.959, 7.602, 1.996], [8.437, 7.57, 1.333], [7.786, 7.33, 3.889], [8.579, 4.408, 7.305], [3.998, 5.415, 7.352], [6.602, 7.748, 8.973], [1.522, 7.777, 0.666], [6.074, 6.01, 5.87], [0.187, 7.195, 5.828], [4.742, 7.795, 7.005]]}}, "run_times": ["melt and quenches on learned NEPs in LAMMPS, and an anneal on PET-MAD-S 1.6, 6 runs (117 to 122 atoms): 5,975 to 8,356 s each on 4 vCPUs (AMD EPYC).", "r²SCAN+rVV10 relaxation in VASP, 6 runs (117 to 122 atoms): 260 to 1,216 s each on 16 vCPUs (AMD EPYC, Intel Xeon).", "r²SCAN response to a field in VASP, 4 runs (117 to 119 atoms): 479 to 928 s each on 16 vCPUs (AMD EPYC, Intel Xeon).", "r²SCAN+rVV10 force constants in VASP, with no result: 446 s on 16 vCPUs (AMD EPYC).", "r²SCAN+rVV10 elastic constants in VASP, 5 runs (117 to 119 atoms): 442 to 1,769 s each on 16 vCPUs (AMD EPYC, Intel Xeon).", "HSE06 levels in VASP, 4 runs (117 to 119 atoms): 48 to 105 s each on 16 vCPUs (AMD EPYC, Intel Xeon).", "r²SCAN optical spectrum in VASP, 4 runs (117 to 119 atoms): 236 to 352 s each on 16 vCPUs (AMD EPYC, Intel Xeon).", "r²SCAN+rVV10 force constants in VASP, 3 runs (119 atoms): 477 to 796 s each on 16 vCPUs (AMD EPYC, Intel Xeon).", "r²SCAN+rVV10 elastic constants in VASP, with no result: 386 s on 16 vCPUs (Intel Xeon)."]}